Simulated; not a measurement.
{"formula": "ErPdP", "space_group": "Pnma", "property": "surface energy and work function", "of": {"face": "(2 1 0)", "termination": "P, with Er at 0.15 Å beneath it as cut"}, "method": {"name": "r²SCAN on a slab", "program": "our DFT code", "known_error": "In our r²SCAN tests, work functions were 0.2 eV too low on average and up to 0.7 (37 faces of 16 crystals), and five elements' mean surface energies within 21% of measurement; compounds' are untested."}, "notes": ["The surface stress is rough: in our test on one face of a metal, it went from 0.8 to 1.9 N/m with the mesh and the thickness.", "The slab is bare and stoichiometric. A learned potential (PET-OMat) chose its cut and starting positions, from which r²SCAN relaxed it. A reconstruction may have been missed, and no other thickness was tried.", "The remaining notes are on the crystal's structure and ground state.", "Er is calculated as trivalent, with its 4f electrons held in the core, so their moment and levels are left out. Its PAW file is pslibrary's, regenerated with an added f projector that was set by agreement with VASP."], "caution": "Some of these results are doubtful; see the notes after them.", "values": {"surface_energy_J_per_m2": 1.08, "work_function_eV": null, "tensile_surface_stress_averaged_over_directions_N_per_m": 1.2, "outer_atoms_move_out_from_slab_middle_A": {"P": 0.01}}, "structure": {"cell": {"a": 6.867, "b": 3.965, "c": 7.685}, "sites": [["Er", "4c", 0.032, 0.25, 0.1887], ["Pd", "4c", 0.1484, 0.25, 0.5616], ["P", "4c", 0.2475, 0.25, 0.8773]], "relaxed_in": "r²SCAN", "starting_structure": "a calculated one from the Materials Project", "slab": {"atoms": 48, "thickness_A": 10.4, "surface_cell": {"a": 7.69, "b": 10.49, "gamma": 90.0}}}, "ground_state": {"method": "r²SCAN", "program": "our DFT code", "energy_above_hull_meV_per_atom": 0, "magnetic_order_without_4f_moments": "none"}, "notes_on_the_results": {"notes": ["The crystal has next to no gap, but the slab has one of 0.42 eV, and its Fermi level is taken at the middle of that. So its levels are unreliable, and aren't given as values.", "The cut breaks 14.9 Er–Pd (3.02 to 3.26 Å), 9.9 Er–P (2.81 to 2.89 Å), 9.9 Pd–P (2.54 to 2.79 Å), 7.4 Er–Er (3.54 to 3.56 Å) and 2.5 Pd–Pd (3.00 Å) bonds per nm², for the two new faces together.", "The remaining notes are on the crystal's structure and ground state.", "Learned potentials relaxed some other structures of this formula and put them higher, and DFT didn't calculate them, so one may still be lower.", "The ground state's bands, in r²SCAN, touch or overlap only slightly, and that functional can close a real gap."]}, "run_times": {"this_property": ["The learned potential PET-OMat, first guess at the structure, which DFT may not use (12 atoms): 9 s on 4 vCPUs (AMD EPYC).", "The learned potential PET-OMat, screening and relaxations of candidate slabs, 3 runs (at most 128 atoms): from 35 s (1 face) to 3.7 min (13 faces) on 16 vCPUs, summing to 5.3 min.", "Our DFT code, r²SCAN relaxation in a fixed cell, 3 runs (cell with vacuum, 5 steps): from 18 s (24 atoms, 60 k-points) to 1.7 min (48 atoms, 20 k-points) on 16 vCPUs, summing to 2.4 min.", "Our DFT code, r²SCAN single point, 6 runs: from 24 s (12 atoms, 1,008 k-points) to 1.7 min (48 atoms, 48 k-points, cell with vacuum) on 16 vCPUs, summing to 5.4 min.", "Our DFT code, r²SCAN single point with band energies (48 atoms, 48 k-points, bands at 14 k-points, cell with vacuum): 76 s on 16 vCPUs (Intel Xeon).", "Together these used 3.8 vCPU-hours.", "These runs were for 3 cuts of its faces together."]}}